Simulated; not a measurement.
{"formula": "CdP4", "space_group": "P2_1/c", "property": "the gap and the moments in a hybrid functional", "method": {"name": "a hybrid functional, starting from the crystal as relaxed in r²SCAN", "program": "dft", "settings": {"hybrid": "r2SCANh"}, "run_in": "r²SCANh", "as_run": ["The DFT code calculated the crystal as relaxed in r²SCAN, with no atom moved, in r²SCANh, which has 10% exact exchange at every range, with the rest of exchange and correlation from r²SCAN."], "in_general": "Bands and any moments are made self-consistent in the hybrid from the ground state's magnetic order, with atoms held and without spin–orbit coupling. The less a crystal screens, the more exact exchange it needs. In our tests against 125 nonmagnetic solids' measured gaps, HSE06 was mostly nearer where PBE0 gave under 5 eV, which averaged 0.5 too wide. PBE0 was nearer above. Beyond 6.5 eV both fell short. The DFT code gives the levels and the moments, and our own scripts find the band edges among them."}, "notes": ["The DFT code calculated the crystal as relaxed in r²SCAN, with no atom moved, in r²SCANh, which has 10% exact exchange at every range, with the rest of exchange and correlation from r²SCAN."], "structure": {"cell": {"a": 5.29, "b": 5.176, "c": 7.662, "beta": 99.48}, "sites": [["Cd", "2a", 0, 0, 0], ["P", "4e", 0.2622, 0.2104, 0.7517], ["P", "4e", 0.3995, 0.602, 0.1002]], "relaxed_in": "r²SCAN", "starting_structure": "a measured one from the Crystallography Open Database"}, "values": {"band_gap_by_r²SCANh_in_eV": 1.07}, "notes_on_the_results": {"notes": ["Band gap (r²SCANh): 1.07 eV, indirect, from Γ to a point near k = (0.11, 0, −0.21). At their nearest, the two edges' k-points lie 0.20 Å⁻¹ apart. The least direct gap is 1.25 eV, at a point near k = (0.05, 0, −0.02). r²SCAN's own gap is 0.62 eV, and its least direct gap is 0.81 eV. Here k is in the reciprocal axes of the conventional cell."]}, "run_times": {"this_calculation": ["r²SCANh single point (10 atoms, 72 k-points): 30 s on 16 vCPUs (AMD EPYC).", "r²SCANh single point with band energies (10 atoms, 72 k-points, bands at 6 k-points): 2.1 min on 16 vCPUs (Intel Xeon).", "Together these used 42 vCPU-minutes."]}}